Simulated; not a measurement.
{"formula": "Sr2NiBr6", "space_group": "P2_1/c", "property": "Bader charges", "method": {"name": "r²SCAN+U+rVV10 (U = 2.4 eV on Ni), with Bader's analysis of the density", "program": "our DFT code", "known_error": "In our tests on over 100 crystals, our DFT code's and VASP's mean charges of an element differed by 0.01 e in the median, and by about 0.3 e at most, in perchlorates, where our DFT code's match a calculation with all the electrons."}, "notes": ["A Bader charge is not an oxidation state: in a salt it's usually smaller, and in an alloy it also counts how the atoms share the space.", "Our own script averages the atoms' charges, and gives any maximum of the density on a bond between two like atoms of a non-metal or metalloid to those atoms.", "The remaining notes are on the crystal's structure and ground state.", "In our tests on five chlorides and bromides, the gap in r²SCAN with a U was up to 1.5 eV too narrow.", "r²SCAN+U+rVV10 can choose the wrong magnetic order, or give one to a crystal that really has none."], "structure": {"cell": {"a": 6.784, "b": 7.745, "c": 11.775, "beta": 124.3}, "sites": [["Sr", "4e", 0.2848, 0.1075, 0.7459], ["Ni", "2a", 0, 0, 0], ["Br", "4e", 0.1411, 0.0211, 0.2492], ["Br", "4e", 0.2156, 0.7007, 0.0519], ["Br", "4e", 0.3695, 0.169, 0.0525]], "relaxed_in": "r²SCAN+U+rVV10 (U = 2.4 eV on Ni)", "starting_structure": "a calculated one from the Alexandria database"}, "values": {"mean_charges_e": {"Sr": 1.61, "Ni": 1.02, "Br": -0.7}, "mean_basin_volumes_Å3": {"Sr": 19.0, "Ni": 11.2, "Br": 34.4}}, "ground_state": {"method": "r²SCAN+U+rVV10", "program": "our DFT code", "energy_above_hull_meV_per_atom": 5, "magnetic_order": "antiferromagnetic"}, "run_times": {"this_property": ["Our DFT code, r²SCAN+U+rVV10 single point with Bader charges (18 atoms, 72 k-points, spin-polarised): 78 s on 16 vCPUs (Intel Xeon)."]}}